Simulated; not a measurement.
{"title": "Selective deposition: the packing of a layer of EtI [iodoethane] on amorphous HfO₂ with 6.7 OH per nm²", "series": [{"series": "Selective deposition: a layer of EtI [iodoethane] on each surface", "what_changes": "the surface"}, {"series": "Selective deposition: a layer of each inhibitor on amorphous HfO₂ with 6.7 OH per nm²", "what_changes": "the inhibitor"}], "layer": "a layer of C₂H₅ and I from EtI, held by C–O bonds", "equation": "EtI → C₂H₅* + I*", "notation": "A star marks what is bound to the surface. The bonds to the face that are named or listed are only those of each molecule's largest fragment.", "method": {"slab": "The slab was cut from a glass that the learned potential PET-MAD-S 1.6 quenched from the melt, and that r²SCAN+rVV10 relaxed to zero stress. Its lower part is held, and carries three split water molecules. That potential placed the water, and annealed the slab, and r²SCAN+rVV10 then chose among several forms. For this record DFT relaxed all but the 49 held atoms of the slab's 105 (Hf₂₈H₁₄O₆₃), in a periodic cell of 11.05 by 10.82 Å at 92° (1.19 nm²) that is 30 Å high.", "dft": "Plane-wave PAW DFT, with a cutoff of 540 eV (around which the plane waves fade out), the Γ point alone, Gaussian smearing of 0.01 eV and a dipole correction. Each gas is one molecule in a box, at the same cutoff. Structures were converged on r²SCAN+rVV10's own forces, nearly always to 0.04 eV/Å, and to 0.1 unless a doubt says otherwise, by our optimiser, in which a learned potential only chooses the next point. Each energy is then a single point with a search for lower electronic states, magnetic ones included. The values in HSE06-D3(BJ), optB88-vdW, rev-vdW-DF2 and ωB97M-V are such single points on r²SCAN+rVV10's structures, and not those methods' own minima or saddles.", "form": "Its form is the product of a first reaction on the clean face: scission of its C–I bond. Our rule on r²SCAN+rVV10's rates picked it as the likeliest to last, of the forms that were calculated.", "search": "Molecules were added one at a time, from 237 starts in all, which the potential PET-MAD (PET-MAD-S 1.6, learned from r²SCAN without spin), with D3(BJ) added, relaxed and ranked. In that search each took the lowest site that was left, and the earlier ones kept theirs, though DFT may have preferred other sites at each coverage. The best were also annealed from 450 K with a second learned potential. At each listed coverage DFT took a few steps from the best few of each search, and relaxed the lowest. A lower packing may exist."}, "known_errors": ["This method's transition states missed our check against measurements: r²SCAN+rVV10 put 18 of 19, mostly of small molecules on silicon and metals, lower against the gas than experiments do, and was off by 0.38 eV on average (76% of their mean size, or 3.7 decades in a rate at 250 °C), and rev-vdW-DF2 by 0.30 eV (59%). A second check judged r²SCAN+rVV10's mean errors by pass marks that we fixed beforehand. Its measurements are mostly of small molecules, and its desorptions mostly of weakly bound ones, near 200 K. The 55 free-energy barriers to desorption from metals were 22% off, mostly too high, which passes, but is no better than guessing one value for all (rev-vdW-DF2 was 30% off, mostly too low, and misses). Without Au and Ag r²SCAN+rVV10's error is 32%, which would miss. The 31 on bare oxides and graphite were 18% off, which passes (rev-vdW-DF2 was 29% off, and misses). The 20 prefactors of desorption were 1.5 decades off, mostly too high, which only just passes, but is no better than guessing one value for all. The 16 free-energy barriers to a first reaction on metals were 26% off, mostly too low, which misses (rev-vdW-DF2 was 26% off, mostly too low, and misses). The 14 free-energy barriers to a layer's decomposition on metals were 51% off, mostly too high, which misses, and is no better than guessing one value for all (rev-vdW-DF2 was 50% off, and misses). The worst was four times too high, in a perfect layer that left its fragments no free site, and 3 more layers gave no value. The 10 chances that a precursor reacts at a collision were 4.2 decades off, too high in 8, which misses, and is no better than guessing one value for all (rev-vdW-DF2 was 4.0 decades off, too high in 8, and misses). About half of those references are our estimates from the dose that saturates a face, whereas the calculation is for its best site. The 12 chances that H₂ or CH₄ reacts at a collision with a metal were 1.6 decades off, too high in 12, which passes (rev-vdW-DF2 was 1.0 decades off, too high in 10, and passes). The 43 full layers' densities were 27% off, which misses. On metals the outcome was right for 42 of 43 molecules that react on heating, and 18 of 27 that leave whole, which misses. Another 5 of its slowest cases hadn't ended. No rate was checked for a precursor of Mo, Ru or Hf, on a native oxide, or for any precursor on a layer.", "Of 30 random early layers that were searched again, twice as hard and from another seed, 28 (nine on conductors) were compared in r²SCAN+rVV10, as the other two had since been given another form. The full layer's count changed in 10 (36%), by one molecule in seven and by two in three, so its density is rough. At the same coverage the mean energy of adding moved by 0.05 eV on average (4% of its mean size), either way. The first molecule's moved by over 0.1 eV in five, and by 0.69 eV (32%) at most.", "This is one patch of 1.2 nm² of one glass, whose sites differ from each other and from other patches'.", "Every molecule takes one form, that of the first on the clean face, and counts only if it lies about as close to the face as that. Later reactions, such as further bonds to the face or cross-links, are left out, as are the barriers to adding each molecule. The cell holds a whole number of molecules, so the density comes in steps of 0.84 per nm². A real layer has disorder and gaps that so small a cell can't show.", "Energies are electronic ones, extrapolated to no smearing, with no zero-point, thermal or entropy terms and no spin–orbit coupling. They hold for this slab and coverage, and the slab's size wasn't varied for this case.", "These are calculated steps on ideal slabs, and no forecast of whether or where a film grows, even where the methods agree. A rule that we built on such steps called 22 of 50 published cases of selective deposition rightly (44%), where always saying “no selectivity” gets 25."], "coverages": {"about": "An energy of adding is the equation's, for each molecule that was added since the row before, and is negative where that is favourable. Heights are those of each molecule's top atom above the clean face's four highest heavy atoms. The hidden share and the widest opening (a circle's diameter) are of the molecules' van der Waals spheres, seen from straight above. The spacing is the mean distance to the nearest molecule's foot. Charges are Bader's, for each molecule's largest fragment. All but the energies are r²SCAN+rVV10's.", "in_order": [{"molecules": 0, "per_nm2": 0.0, "protons_on_the_face": {"O–H": 8}, "dipole_e_Å": 0.45, "levels_from_the_vacuum_eV": {"highest_filled": -5.68, "lowest_empty": -1.4}}, {"molecules": 1, "per_nm2": 0.8, "energy_of_adding_eV": {"r²SCAN+rVV10": -1.44, "rev-vdW-DF2": -1.13, "optB88-vdW": -1.29, "HSE06-D3(BJ)": -1.66, "ωB97M-V": -1.55}, "bonds_to_the_face": {"C–O": {"for_each_molecule": 1.0, "mean_Å": 1.45}}, "heights_Å": [1.5], "spacing_Å": 10.8, "hidden_share": 0.26, "widest_opening_Å": 7.4, "charge_e": 0.56, "protons_on_the_face": {"O–H": 8}, "dipole_e_Å": 0.07, "levels_from_the_vacuum_eV": {"highest_filled": -5.6, "lowest_empty": -1.94}}, {"molecules": 2, "per_nm2": 1.7, "is": "the full layer", "bonds_to_the_face": {"C–O": {"for_each_molecule": 1.0, "mean_Å": 1.45}}, "heights_Å": [1.3, 2.1], "spacing_Å": 3.8, "hidden_share": 0.51, "widest_opening_Å": 4.7, "charge_e": 0.57, "protons_on_the_face": {"O–H": 8}, "dipole_e_Å": -0.1, "levels_from_the_vacuum_eV": {"highest_filled": -6.0, "lowest_empty": -2.25}}, {"molecules": 3, "per_nm2": 2.5, "is": "one more than the full layer", "bonds_to_the_face": {"C–O": {"for_each_molecule": 1.0, "mean_Å": 1.46}}, "heights_Å": [1.3, 2.4, 3.5], "spacing_Å": 3.6, "hidden_share": 0.72, "widest_opening_Å": 3.0, "charge_e": 0.58, "protons_on_the_face": {"O–H": 8}, "dipole_e_Å": -0.11, "levels_from_the_vacuum_eV": {"highest_filled": -5.81, "lowest_empty": -2.35}}]}, "full_layer": {"criterion": "By our own criterion the layer is full once further molecules would each gain over 0.5 eV less than the first, on average. That is the least limit that we use.", "molecules": 2, "per_nm2": 1.7, "count_by_each_method_among_the_listed_coverages": {"r²SCAN+rVV10": 2, "rev-vdW-DF2": 2, "optB88-vdW": 2, "HSE06-D3(BJ)": 2, "ωB97M-V": 2}}, "values": [{"quantity": "the energy of adding the first molecule", "eV": {"r²SCAN+rVV10": -1.44, "rev-vdW-DF2": -1.13, "optB88-vdW": -1.29, "HSE06-D3(BJ)": -1.66, "ωB97M-V": -1.55}, "agreement": "The slab's 5 methods with dispersion agree on the sign, and span 0.53 eV, or 37% of r²SCAN+rVV10's value."}, {"quantity": "the mean energy of adding a molecule, up to the full layer", "eV": {"r²SCAN+rVV10": -1.33, "rev-vdW-DF2": -1.08, "optB88-vdW": -1.22, "HSE06-D3(BJ)": -1.51, "ωB97M-V": -1.41}, "agreement": "The slab's 5 methods with dispersion agree on the sign, and span 0.43 eV, or 32% of r²SCAN+rVV10's value."}], "structure": {"about": "The full layer as r²SCAN+rVV10 relaxed it, in Å, without the hydrogens on carbon. The vacuum lies along +z.", "cell_in_the_plane": [[11.05, 0.0], [-0.3, 10.82]], "molecules": ["C 9.05 6.50 18.96; C 8.25 7.62 18.33; I 2.80 4.52 19.77", "C 0.08 10.07 17.88; C 0.82 8.81 17.49; I 8.95 2.19 17.52"], "atoms_of_the_face_that_they_are_bonded_to": "Hf 4.21 4.90 17.12; Hf 7.86 0.38 15.28; O 0.92 8.61 16.06; O 7.29 7.10 17.39"}, "run_times": ["search for a layer's packing with the learned potential PET-MAD and D3(BJ), 4 runs (113 to 137 atoms): 266 to 506 s each on 32 vCPUs (AMD EPYC).", "r²SCAN+rVV10 relaxation, with the learned potential PET-MAD choosing the steps, 3 runs (105 to 113 atoms): 19 to 218 s each on 16 vCPUs (AMD EPYC).", "r²SCAN+rVV10 single point, with a search for lower electronic states, 6 runs (105 to 129 atoms): 115 to 197 s each on 16 vCPUs (AMD EPYC, Intel Xeon).", "anneals by molecular dynamics, and relaxations with a learned potential, and not DFT, 3 runs (113 to 129 atoms): 60 to 98 s each on one shared H100.", "r²SCAN+rVV10 start of a relaxation, with the learned potential PET-MAD choosing the steps, 15 runs (113 to 129 atoms): 41 to 290 s each on 16 vCPUs (AMD EPYC, Intel Xeon).", "r²SCAN+rVV10 relaxation of a molecule in the DFT code, with the learned potential PET-MAD choosing the steps (8 atoms): 30 s on 8 vCPUs (Intel Xeon).", "r²SCAN+rVV10 single point of a molecule in the DFT code, with a search for lower electronic states (8 atoms): 49 s on 8 vCPUs (Intel Xeon).", "search for a layer's weakest molecule with the learned potential PET-MAD and D3(BJ) (121 atoms): 62 s on 16 vCPUs (AMD EPYC).", "rev-vdW-DF2 single point, with a search for lower electronic states, 5 runs (105 to 129 atoms): 43 to 219 s each on 16 vCPUs (AMD EPYC, Intel Xeon).", "optB88-vdW single point, with a search for lower electronic states, 5 runs (105 to 129 atoms): 46 to 165 s each on 16 vCPUs (AMD EPYC, Intel Xeon).", "HSE06-D3(BJ) single point, with a search for lower electronic states (105 atoms): 22 s on one H200.", "ωB97M-V single point, with a search for lower electronic states (105 atoms): 39 s on one H200.", "HSE06-D3(BJ) single point, with a search for lower electronic states, 4 runs (113 to 129 atoms): 425 to 1,453 s each on 16 vCPUs (AMD EPYC, Intel Xeon).", "ωB97M-V single point, with a search for lower electronic states, 4 runs (113 to 129 atoms): 1,392 to 2,995 s each on 16 vCPUs (AMD EPYC, Intel Xeon).", "rev-vdW-DF2 single point of a molecule in the DFT code, with a search for lower electronic states (8 atoms): 74 s on 8 vCPUs (Intel Xeon).", "optB88-vdW single point of a molecule in the DFT code, with a search for lower electronic states (8 atoms): 95 s on 8 vCPUs (Intel Xeon).", "HSE06-D3(BJ) single point of a molecule in the DFT code, with a search for lower electronic states (8 atoms): 93 s on 8 vCPUs (Intel Xeon).", "ωB97M-V single point of a molecule in the DFT code, with a search for lower electronic states (8 atoms): 227 s on 8 vCPUs (Intel Xeon)."]}